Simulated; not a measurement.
{"material": "amorphous Zr₅₇Ti₂₆Hf₁₂Nb₅ oxide", "family": "amorphous high-κ oxides", "design": {"base": "Zr", "second": "Nb", "second_percent": 5, "third": "Hf", "third_percent": 12, "fourth": "Ti", "fourth_percent": 26, "nitrogen": 0}, "nominal_atomic_percent": {"Hf": 3.97, "Nb": 1.65, "O": 66.94, "Ti": 8.6, "Zr": 18.84}, "method": "One cell of this glass, which learned potentials quenched from the melt and DFT then relaxed. One cell's values scatter about the glass's. Springs kept the hot anions from pairing. So fast a quench leaves more disorder than a real glass has, and the composition may really crystallise or unmix. VASP then calculated the cells in r²SCAN+rVV10 at one k-point, without spin. A cell counts as relaxed if no force is over 0.15 eV/Å. A learned potential proposes how the ions follow a strain or a field, and directions in which it slides are pinned. That can leave one cell's modulus a fifth too high. The moduli are Voigt's averages, an upper bound. Neighbours are counted within 1.32 times the cation's usual distance to its three nearest anions, and their means are over the cations. The mean bond length averages each kind of bond's median. The formation energy is from the elements' crystals and molecules, whose runs had their own cutoff and k-meshes, with no correction. The electrons' responses are plain r²SCAN's. The spectrum is of independent electrons on a finer mesh, with the empty bands raised by HSE06's shift. Tauc's line is fitted where α is 30,000 to 200,000 per cm, and no gap is given where it ends well below the cells' lowest transitions. The index is at 633 nm, from ε∞ in a finite field, with that spectrum's dispersion.", "check_against_measurements": {"summary": "Against measurements on dense films and bulk glasses of oxides and oxynitrides, this method's mean error, and its root-mean-square error in a change, were: density 1% low and 5% (45 cases); Young's modulus 18% low and 21% (29 cases); index 1% high and 3% (34 cases); dielectric constant κ 3% low and 37% (76 cases); Tauc gap 13% low and 23% (31 cases, and 1 with no value). Over amorphous materials of all sorts, they were 1% high and 2% for 50 bond lengths, and 1% high and 13% for 53 coordination numbers. No formation energy or thermal conductivity was compared.", "properties": {"density": {"bar": "met", "least_change_taken_as_resolved": "12%"}, "Young's modulus": {"bar": "missed, with an error in a change of 21% (23% among films), against a bar of 11% and 64% for predicting no change", "least_change_taken_as_resolved": "26%"}, "refractive index": {"bar": "missed, with an error in a change of 4.1% among films, against a bar of 3.5% and 19% for predicting no change", "least_change_taken_as_resolved": "7%"}, "dielectric constant κ": {"bar": "missed, with an error in a change of 37% (45% among films), against a bar of 15% and 90% for predicting no change", "least_change_taken_as_resolved": "57%"}, "Tauc gap": {"bar": "missed, with an error in a change of 23%, against a bar of 9% and 39% for predicting no change", "least_change_taken_as_resolved": "26%"}, "mean bond length": {"bar": "missed, with an error in a change of 2.7% among films, against a bar of 2% and 22% for predicting no change", "least_change_taken_as_resolved": "4%"}, "mean coordination number": {"bar": "missed, with an error in a change of 13% (15% among films), against a bar of 10% and 69% for predicting no change", "least_change_taken_as_resolved": "17%"}}}, "known_limit": "In the comparison with measurements, five of nine films with much La or Zr had a calculated κ of 1.6 to 1.8 times the measured one, though two of LaLuO₃ had a third too little. So a rise in κ that comes from adding either may not be real.", "atoms_in_the_cell": {"Hf": 4, "Nb": 2, "O": 69, "Ti": 9, "Zr": 19}, "density_g_per_cm3": 5.398, "youngs_modulus_gpa": 126.286, "mean_coordination": 6.206, "mean_bond_length_angstrom": 2.066, "formation_energy_ev_per_atom": -3.533, "static_dielectric_constant": 21.217, "refractive_index": 2.202, "tauc_gap_ev": 4.436, "bulk_modulus_gpa": 109.514, "shear_modulus_gpa": 48.282, "electronic_dielectric_constant": 4.656, "hse06_gap_between_levels_at_gamma_ev": 4.567, "failures": [], "structure_from_the_learned_potential": {"cubic_cell_side_angstrom": 10.877, "positions_angstrom": {"Hf": [[10.539, 3.767, 2.919], [10.623, 9.196, 8.696], [9.108, 10.138, 4.38], [6.052, 0.568, 6.131]], "Nb": [[9.203, 3.744, 5.866], [7.067, 8.64, 7.207]], "O": [[1.329, 3.986, 4.118], [7.272, 5.485, 1.155], [4.99, 0.595, 4.261], [4.739, 5.902, 0.371], [2.519, 6.52, 3.539], [3.999, 3.658, 8.411], [5.437, 1.738, 9.106], [0.733, 6.401, 5.568], [8.548, 9.277, 8.538], [8.037, 2.101, 10.221], [7.144, 1.122, 2.051], [10.159, 0.416, 8.387], [6.127, 3.224, 0.608], [0.607, 2.095, 2.273], [2.249, 5.634, 10.626], [7.581, 6.555, 4.288], [3.538, 4.193, 1.858], [5.4, 6.103, 2.894], [6.17, 9.35, 5.599], [7.785, 6.886, 6.919], [7.464, 1.846, 7.278], [7.259, 10.567, 10.431], [1.093, 9.958, 7.314], [3.941, 4.333, 4.72], [7.49, 0.691, 4.544], [10.192, 10.616, 2.74], [3.738, 1.614, 0.184], [4.979, 2.269, 6.234], [5.134, 10.806, 1.531], [2.674, 5.49, 6.876], [7.6, 9.377, 3.115], [3.864, 6.351, 8.917], [5.197, 8.114, 7.771], [9.439, 4.704, 10.234], [10.104, 9.544, 10.737], [5.07, 8.948, 3.208], [0.882, 5.537, 8.609], [7.14, 4.442, 9.124], [9.296, 2.547, 4.179], [2.114, 3.202, 9.961], [9.474, 5.134, 7.097], [8.735, 3.366, 1.844], [10.047, 8.269, 3.899], [5.504, 5.192, 6.871], [1.526, 10.132, 1.664], [0.867, 7.222, 1.24], [9.715, 5.004, 4.472], [0.634, 4.509, 1.327], [10.405, 2.617, 6.739], [9.686, 7.219, 9.746], [6.318, 8.256, 0.731], [8.835, 7.809, 1.446], [2.972, 1.529, 2.762], [7.003, 7.407, 9.325], [6.296, 3.61, 3.375], [4.099, 10.426, 6.553], [7.315, 3.911, 5.848], [10.767, 0.211, 5.167], [2.489, 0.908, 8.295], [2.839, 8.037, 6.638], [3.573, 8.016, 1.003], [6.604, 10.466, 7.822], [2.092, 1.527, 5.309], [1.507, 8.149, 8.932], [4.772, 6.987, 5.287], [2.657, 9.798, 3.894], [10.435, 7.7, 7.245], [8.62, 9.013, 5.953], [4.046, 9.484, 9.792]], "Ti": [[7.977, 3.788, 0.062], [7.7, 2.455, 3.155], [6.215, 10.605, 3.11], [5.615, 4.807, 1.512], [2.634, 4.886, 8.976], [1.269, 6.956, 7.32], [2.218, 5.348, 4.849], [3.508, 2.051, 9.276], [4.297, 6.557, 7.067]], "Zr": [[3.483, 9.736, 1.942], [4.118, 8.971, 5.09], [10.651, 8.875, 1.717], [4.98, 7.707, 10.12], [9.533, 7.023, 5.417], [3.723, 2.323, 4.53], [0.226, 5.913, 10.636], [5.959, 5.277, 4.769], [0.758, 1.006, 6.87], [6.016, 3.364, 7.731], [8.439, 5.947, 8.672], [3.026, 9.626, 8.086], [8.188, 0.623, 8.77], [8.103, 8.668, 10.598], [7.034, 7.427, 2.503], [2.889, 6.229, 1.592], [1.168, 0.47, 3.465], [2.3, 2.825, 1.205], [5.984, 1.225, 0.19]]}}, "structure_relaxed_by_dft": {"cubic_cell_side_angstrom": 10.863, "positions_angstrom": {"Hf": [[10.53, 3.771, 2.932], [10.607, 9.174, 8.69], [9.1, 10.143, 4.376], [6.032, 0.572, 6.124]], "Nb": [[9.185, 3.709, 5.878], [7.066, 8.644, 7.183]], "O": [[1.346, 3.981, 4.136], [7.252, 5.468, 1.135], [4.973, 0.585, 4.254], [4.72, 5.891, 0.377], [2.521, 6.529, 3.547], [4.007, 3.666, 8.419], [5.432, 1.733, 9.077], [0.731, 6.395, 5.562], [8.532, 9.266, 8.521], [8.027, 2.105, 10.222], [7.141, 1.134, 2.061], [10.153, 0.398, 8.37], [6.112, 3.218, 0.609], [0.602, 2.1, 2.295], [2.245, 5.611, 10.602], [7.583, 6.546, 4.275], [3.527, 4.167, 1.858], [5.388, 6.097, 2.89], [6.163, 9.341, 5.577], [7.756, 6.875, 6.904], [7.476, 1.856, 7.258], [7.25, 10.551, 10.41], [1.101, 9.924, 7.298], [3.95, 4.341, 4.719], [7.481, 0.686, 4.545], [10.172, 10.615, 2.733], [3.738, 1.604, 0.179], [4.967, 2.278, 6.213], [5.15, 10.786, 1.515], [2.673, 5.479, 6.872], [7.596, 9.373, 3.111], [3.854, 6.344, 8.904], [5.186, 8.118, 7.767], [9.425, 4.711, 10.245], [10.086, 9.524, 10.727], [5.067, 8.946, 3.191], [0.868, 5.528, 8.585], [7.137, 4.431, 9.115], [9.299, 2.53, 4.188], [2.097, 3.188, 9.933], [9.459, 5.125, 7.079], [8.731, 3.377, 1.86], [10.042, 8.268, 3.884], [5.502, 5.2, 6.874], [1.516, 10.122, 1.66], [0.863, 7.21, 1.23], [9.704, 4.985, 4.474], [0.675, 4.527, 1.364], [10.408, 2.61, 6.753], [9.679, 7.216, 9.718], [6.306, 8.249, 0.734], [8.815, 7.787, 1.45], [2.974, 1.502, 2.74], [6.991, 7.385, 9.322], [6.28, 3.609, 3.36], [4.102, 10.41, 6.536], [7.293, 3.904, 5.83], [10.756, 0.197, 5.173], [2.5, 0.891, 8.283], [2.833, 8.021, 6.622], [3.553, 7.993, 1.009], [6.6, 10.463, 7.806], [2.096, 1.52, 5.294], [1.507, 8.128, 8.921], [4.781, 6.987, 5.283], [2.648, 9.782, 3.875], [10.411, 7.689, 7.235], [8.613, 9.002, 5.94], [4.029, 9.479, 9.806]], "Ti": [[7.958, 3.801, 0.075], [7.695, 2.458, 3.162], [6.21, 10.593, 3.107], [5.595, 4.794, 1.514], [2.626, 4.878, 8.952], [1.263, 6.949, 7.302], [2.229, 5.348, 4.852], [3.507, 2.047, 9.266], [4.299, 6.566, 7.062]], "Zr": [[3.476, 9.734, 1.908], [4.102, 8.962, 5.069], [10.625, 8.855, 1.736], [4.96, 7.69, 10.123], [9.513, 7.006, 5.402], [3.717, 2.329, 4.498], [0.222, 5.909, 10.614], [5.951, 5.274, 4.769], [0.773, 0.993, 6.863], [6.008, 3.365, 7.711], [8.422, 5.942, 8.654], [3.027, 9.619, 8.077], [8.19, 0.636, 8.763], [8.093, 8.655, 10.582], [7.008, 7.432, 2.5], [2.856, 6.204, 1.595], [1.17, 0.46, 3.467], [2.277, 2.807, 1.194], [5.982, 1.22, 0.184]]}}, "run_times": ["melt and quench on the learned potential PET-MAD-S 1.6 (with VASP's single points, to correct its pressure), 6 runs (96 to 103 atoms): 8,400 to 9,847 s each on 4 vCPUs (AMD EPYC).", "r²SCAN+rVV10 relaxation in VASP, 6 runs (96 to 103 atoms): 528 to 1,760 s each on 16 vCPUs (AMD EPYC, Intel Xeon).", "r²SCAN response to a field in VASP, 4 runs (100 to 103 atoms): 1,987 to 2,936 s each on 16 vCPUs (AMD EPYC).", "r²SCAN+rVV10 force constants in VASP, 4 runs (100 to 103 atoms): 519 to 1,004 s each on 16 vCPUs (AMD EPYC, Intel Xeon).", "r²SCAN+rVV10 elastic constants in VASP, 6 runs (96 to 103 atoms): 1,466 to 2,176 s each on 16 vCPUs (AMD EPYC).", "HSE06 levels in VASP, 4 runs (100 to 103 atoms): 310 to 369 s each on 16 vCPUs (AMD EPYC).", "r²SCAN optical spectrum in VASP, 4 runs (100 to 103 atoms): 719 to 1,285 s each on 16 vCPUs (AMD EPYC)."]}